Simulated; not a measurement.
{"formula": "NaMgScCl6", "space_group": "P-31c", "property": "refractive index and optical absorption", "method": {"name": "r²SCAN+rVV10 by independent particles, moved to HSE06's gap, without excitons, local fields, phonons or spin–orbit coupling", "program": "dft", "known_error": "In our tests on 54 crystals with direct gaps over 1.2 eV, it missed the refractive index measured below the gap by 3% on average, while Abbe numbers were about a quarter too high, and absorption near the edge was often only half the measured."}, "notes": ["The onsets rest on HSE06's gap, which is too narrow in such halides, and leave out excitons, which lower a real edge and so take back part of that error. In our tests on five, that gap lay from 1.5 eV under the measured edge of absorption to 0.3 above it.", "The remaining notes are on the crystal's structure and ground state.", "The gap of a halide in r²SCAN+rVV10 is typically 25 to 35% too narrow, by our tests."], "values": {"refractive_index_at_long_wavelengths": 1.73, "electronic_permittivity": 3.01, "refractive_index_at_589_nm": 1.76, "refractive_index_at_589_nm_by_polarisation": {"across c": 1.77, "along c": 1.75}, "birefringence_at_long_wavelengths": 0.019, "birefringence_at_589_nm": 0.021, "abbe_number": 37, "onset_of_direct_absorption_at_1_per_μm_eV": 5.58, "onset_above_band_gap_eV": 0.04, "onset_of_direct_absorption_at_10_per_μm_eV": 5.67, "direct_absorption_at_589_nm_per_μm": 0, "efficiency_of_an_ideal_solar_cell_0.5_μm_thick_by_direct_absorption_percent": 0.0}, "structure": {"cell": {"a": 6.388, "c": 12.036}, "sites": [["Na", "2b", 0, 0, 0], ["Mg", "2c", "1/3", "2/3", 0.25], ["Sc", "2d", "2/3", "1/3", 0.25], ["Cl", "12i", 0.0006, 0.3581, 0.6331]], "relaxed_in": "r²SCAN+rVV10", "starting_structure": "a calculated one from the Alexandria database"}, "ground_state": {"method": "r²SCAN+rVV10", "program": "dft", "energy_above_hull_meV_per_atom": 0, "magnetic_order": "none"}, "notes_on_the_results": {"notes": ["Every transition is moved up by 1.16 eV, which makes the least direct gap 5.58 eV, as in HSE06. The band gap in HSE06 is 5.54 eV, and without phonons nothing is absorbed between the two.", "The transition across r²SCAN+rVV10's least direct gap, at M, is weak: its Kane energy 2|p|²/m is 0.26 eV, as a mean over polarisations (0.39 across c and 0.00 along c). That is summed over the 2 transitions within about 0.03 eV of the lowest. The first transition at that point whose mean Kane energy is 1 eV or more lies 0.71 eV higher. But absorption is strong just above that gap, so the transition across the least direct gap doesn't describe the edge.", "Up to 13 eV, the mean ε₂, smoothed by 0.1 eV, has peaks of 2.4 at 5.9 eV, 2.8 at 6.3 eV, 2.8 at 7.9 eV and 4.4 at 11.7 eV."]}, "run_times": {"this_property": ["HSE06 single point with band energies (18 atoms, 18 k-points, bands at 3 k-points): 14 s on 16 vCPUs (AMD EPYC).", "r²SCAN+rVV10 single point with independent-particle optics (18 atoms, 48 k-points, 161 bands, k·p interpolation between the k-points): 2.1 min on 4 vCPUs (Intel Xeon).", "r²SCAN+rVV10 single point with independent-particle optics (18 atoms, 48 k-points, 1 k-point for the optics, 50 empty bands): 33 s on 4 vCPUs (AMD EPYC).", "Together these used 14 vCPU-minutes."]}}